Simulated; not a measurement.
{"series": "the reactions of one O vacancy (at O134, a vacancy of O) in a stack of GeO₂ on Ge(001), by the reagent", "what_changes": "the reagent", "about": "These values are gathered from the members' own records, and the series may have further members that aren't given here. A pair of members is compared in the methods that have both. The methods disagree on it if two put it in opposite orders, each by more than any stated margin, and it's otherwise too close to tell if one is within that margin. Signs are counted likewise. A percentage is null where the mean size is within the margin. Agreement between methods doesn't show that they're right.", "quantities": [{"quantity": "the barrier from the start, in eV", "methods_and_checks": [{"for": ["H that leaves"], "about": "Plane-wave PAW DFT, with waves that fade out about a cutoff of 510 eV and end at 561, the one k-point (¼, ¼, ¼) and 0.01 eV of Gaussian smearing. A learned potential proposed each route, and r²SCAN and HSE06 each relaxed its ends and its elastic band, unless a member's note says otherwise. The other hybrids are single points on HSE06's path, and the other functionals on r²SCAN's. Each member has its own lowest route, so the partner atoms can differ, as well as what the series changes. A route has a start and an end. Each is this route's own local minimum, with the reactants or the products side by side, and their lowest form can lie well under it. Against 10 measured activation energies of H₂'s reaction with dangling bonds and of the H's loss, with zero-point terms, HSE06 was 0.35 eV off on average (16% of their size). That missed our marks, but beat predicting no change between like cases. The others' mean misses were: HISS 0.36 eV (17%), r²SCAN 0.39 eV (18%). At the Si and Ge of a channel, its barriers counted from H₂ in the gas were on average 0.33 eV too low (21%), and its energies to free an H atom 0.48 eV too high (18%). Some of the measured barriers count from H₂ dissolved in the oxide, which could move that first error by 0.1 eV (6%) either way. Those are all in Si, SiGe, SiC or SiO₂, and no other material's, passivant's or step's energy was checked."}, {"for": ["HF", "H₂", "H₂O"], "about": "Plane-wave PAW DFT, with waves that fade out about a cutoff of 510 eV and end at 561, the one k-point (¼, ¼, ¼) and 0.01 eV of Gaussian smearing. A learned potential proposed each route, and r²SCAN and HSE06 each relaxed its ends and its elastic band, unless a member's note says otherwise. The other hybrids are single points on HSE06's path, and the other functionals on r²SCAN's. Each member has its own lowest route, so the partner atoms can differ, as well as what the series changes. A route has a start and an end. Each is this route's own local minimum, with the reactants or the products side by side, and their lowest form can lie well under it. A site alone was relaxed once from the clean stack's structure, with no search for lower forms. Against 10 measured activation energies of H₂'s reaction with dangling bonds and of the H's loss, with zero-point terms, HSE06 was 0.35 eV off on average (16% of their size). That missed our marks, but beat predicting no change between like cases. The others' mean misses were: HISS 0.36 eV (17%), r²SCAN 0.39 eV (18%). At the Si and Ge of a channel, its barriers counted from H₂ in the gas were on average 0.33 eV too low (21%), and its energies to free an H atom 0.48 eV too high (18%). Some of the measured barriers count from H₂ dissolved in the oxide, which could move that first error by 0.1 eV (6%) either way. Those are all in Si, SiGe, SiC or SiO₂, and no other material's, passivant's or step's energy was checked."}], "members": [{"member": "H that leaves", "note": "The step is Ge–H–Ge → Ge–Ge + H on a nearby anion, in a cell of charge +1. In r²SCAN another route's end, with the products placed otherwise, lies 0.14 eV under this one's, so the barrier from there is that much higher.", "HSE06": 1.59, "HISS": 1.72, "r²SCAN": 1.58}, {"member": "HF", "note": "The step is Ge–Ge + HF → Ge–F + H–Ge. In r²SCAN the program warned that an end may lie above its minimum, which would make the barrier from it too low. In r²SCAN another route's end, with the products placed otherwise, lies 0.06 eV under this one's, so the barrier from there is that much higher.", "HSE06": 1.88, "HISS": 2.04, "r²SCAN": 1.77, "r²SCAN+rVV10": 1.78, "RPBE": 1.57}, {"member": "H₂", "note": "The step is Ge–Ge + H₂ → Ge–H + H–Ge. In HSE06 an atom over 5 Å away moves by over 0.4 Å between the ends, so the energies may include a change in the stack itself.", "HSE06": 2.29, "HISS": 2.55, "r²SCAN": 2.22, "r²SCAN+rVV10": 2.22, "RPBE": 1.95}, {"member": "H₂O", "note": "The step is Ge–Ge + H₂O → Ge–OH + H–Ge. In HSE06 and r²SCAN an atom over 5 Å away moves by over 0.4 Å between the ends, so the energies may include a change in the stack itself. In HSE06 the path passes a well of at least 0.45 eV, so it is more than one step, and only one of its tops was climbed. In r²SCAN another route's end, with the products placed otherwise, lies 0.08 eV under this one's, so the barrier from there is that much higher.", "HSE06": 1.74, "HISS": 1.95, "r²SCAN": 1.66, "r²SCAN+rVV10": 1.64, "RPBE": 1.57}], "agreement": {"margin": 0.05, "all methods": {"on_each_member's_sign": {"agree": 4, "disagree": 0}, "on_each_pair's_order": {"agree": 5, "disagree": 0, "too_close_to_tell": 1}}, "HISS against HSE06": {"on_each_member's_sign": {"agree": 4, "disagree": 0}, "on_each_pair's_order": {"agree": 6, "disagree": 0}, "mean_difference": 0.19, "mean_absolute_difference_as_percent_of_the_mean_size": 10.1, "mean_absolute_difference_in_changes_between_members_as_percent_of_their_mean_size": 19.6}, "r²SCAN against HSE06": {"on_each_member's_sign": {"agree": 4, "disagree": 0}, "on_each_pair's_order": {"agree": 6, "disagree": 0}, "mean_difference": -0.0675, "mean_absolute_difference_as_percent_of_the_mean_size": 3.6, "mean_absolute_difference_in_changes_between_members_as_percent_of_their_mean_size": 13.8}, "r²SCAN+rVV10 against HSE06": {"on_each_member's_sign": {"agree": 3, "disagree": 0}, "on_each_pair's_order": {"agree": 3, "disagree": 0}, "mean_difference": -0.09, "mean_absolute_difference_as_percent_of_the_mean_size": 4.6, "mean_absolute_difference_in_changes_between_members_as_percent_of_their_mean_size": 5.5}, "RPBE against HSE06": {"on_each_member's_sign": {"agree": 3, "disagree": 0}, "on_each_pair's_order": {"agree": 2, "disagree": 0, "too_close_to_tell": 1}, "mean_difference": -0.273, "mean_absolute_difference_as_percent_of_the_mean_size": 13.9, "mean_absolute_difference_in_changes_between_members_as_percent_of_their_mean_size": 30.9}}}, {"quantity": "the reverse barrier, in eV", "methods_and_checks": [{"for": ["H that leaves"], "about": "Plane-wave PAW DFT, with waves that fade out about a cutoff of 510 eV and end at 561, the one k-point (¼, ¼, ¼) and 0.01 eV of Gaussian smearing. A learned potential proposed each route, and r²SCAN and HSE06 each relaxed its ends and its elastic band, unless a member's note says otherwise. The other hybrids are single points on HSE06's path, and the other functionals on r²SCAN's. Each member has its own lowest route, so the partner atoms can differ, as well as what the series changes. A route has a start and an end. Each is this route's own local minimum, with the reactants or the products side by side, and their lowest form can lie well under it. Against 10 measured activation energies of H₂'s reaction with dangling bonds and of the H's loss, with zero-point terms, HSE06 was 0.35 eV off on average (16% of their size). That missed our marks, but beat predicting no change between like cases. The others' mean misses were: HISS 0.36 eV (17%), r²SCAN 0.39 eV (18%). At the Si and Ge of a channel, its barriers counted from H₂ in the gas were on average 0.33 eV too low (21%), and its energies to free an H atom 0.48 eV too high (18%). Some of the measured barriers count from H₂ dissolved in the oxide, which could move that first error by 0.1 eV (6%) either way. Those are all in Si, SiGe, SiC or SiO₂, and no other material's, passivant's or step's energy was checked."}, {"for": ["HF", "H₂", "H₂O"], "about": "Plane-wave PAW DFT, with waves that fade out about a cutoff of 510 eV and end at 561, the one k-point (¼, ¼, ¼) and 0.01 eV of Gaussian smearing. A learned potential proposed each route, and r²SCAN and HSE06 each relaxed its ends and its elastic band, unless a member's note says otherwise. The other hybrids are single points on HSE06's path, and the other functionals on r²SCAN's. Each member has its own lowest route, so the partner atoms can differ, as well as what the series changes. A route has a start and an end. Each is this route's own local minimum, with the reactants or the products side by side, and their lowest form can lie well under it. A site alone was relaxed once from the clean stack's structure, with no search for lower forms. Against 10 measured activation energies of H₂'s reaction with dangling bonds and of the H's loss, with zero-point terms, HSE06 was 0.35 eV off on average (16% of their size). That missed our marks, but beat predicting no change between like cases. The others' mean misses were: HISS 0.36 eV (17%), r²SCAN 0.39 eV (18%). At the Si and Ge of a channel, its barriers counted from H₂ in the gas were on average 0.33 eV too low (21%), and its energies to free an H atom 0.48 eV too high (18%). Some of the measured barriers count from H₂ dissolved in the oxide, which could move that first error by 0.1 eV (6%) either way. Those are all in Si, SiGe, SiC or SiO₂, and no other material's, passivant's or step's energy was checked."}], "members": [{"member": "H that leaves", "note": "The step is Ge–H–Ge → Ge–Ge + H on a nearby anion, in a cell of charge +1. In r²SCAN another route's end, with the products placed otherwise, lies 0.14 eV under this one's, so the barrier from there is that much higher.", "HSE06": 2.43, "HISS": 2.56, "r²SCAN": 2.34}, {"member": "HF", "note": "The step is Ge–Ge + HF → Ge–F + H–Ge. In r²SCAN the program warned that an end may lie above its minimum, which would make the barrier from it too low. In r²SCAN another route's end, with the products placed otherwise, lies 0.06 eV under this one's, so the barrier from there is that much higher.", "HSE06": 1.38, "HISS": 1.64, "r²SCAN": 1.32, "r²SCAN+rVV10": 1.29, "RPBE": 0.93}, {"member": "H₂", "note": "The step is Ge–Ge + H₂ → Ge–H + H–Ge. In HSE06 an atom over 5 Å away moves by over 0.4 Å between the ends, so the energies may include a change in the stack itself.", "HSE06": 1.86, "HISS": 2.2, "r²SCAN": 1.74, "r²SCAN+rVV10": 1.71, "RPBE": 1.34}, {"member": "H₂O", "note": "The step is Ge–Ge + H₂O → Ge–OH + H–Ge. In HSE06 and r²SCAN an atom over 5 Å away moves by over 0.4 Å between the ends, so the energies may include a change in the stack itself. In HSE06 the path passes a well of at least 0.45 eV, so it is more than one step, and only one of its tops was climbed. In r²SCAN another route's end, with the products placed otherwise, lies 0.08 eV under this one's, so the barrier from there is that much higher.", "HSE06": 1.03, "HISS": 1.16, "r²SCAN": 0.99, "r²SCAN+rVV10": 0.98, "RPBE": 0.93}], "agreement": {"margin": 0.05, "all methods": {"on_each_member's_sign": {"agree": 4, "disagree": 0}, "on_each_pair's_order": {"agree": 5, "disagree": 0, "too_close_to_tell": 1}}, "HISS against HSE06": {"on_each_member's_sign": {"agree": 4, "disagree": 0}, "on_each_pair's_order": {"agree": 6, "disagree": 0}, "mean_difference": 0.215, "mean_absolute_difference_as_percent_of_the_mean_size": 12.8, "mean_absolute_difference_in_changes_between_members_as_percent_of_their_mean_size": 16.2}, "r²SCAN against HSE06": {"on_each_member's_sign": {"agree": 4, "disagree": 0}, "on_each_pair's_order": {"agree": 6, "disagree": 0}, "mean_difference": -0.0775, "mean_absolute_difference_as_percent_of_the_mean_size": 4.6, "mean_absolute_difference_in_changes_between_members_as_percent_of_their_mean_size": 5.8}, "r²SCAN+rVV10 against HSE06": {"on_each_member's_sign": {"agree": 3, "disagree": 0}, "on_each_pair's_order": {"agree": 3, "disagree": 0}, "mean_difference": -0.0967, "mean_absolute_difference_as_percent_of_the_mean_size": 6.8, "mean_absolute_difference_in_changes_between_members_as_percent_of_their_mean_size": 12.0}, "RPBE against HSE06": {"on_each_member's_sign": {"agree": 3, "disagree": 0}, "on_each_pair's_order": {"agree": 2, "disagree": 0, "too_close_to_tell": 1}, "mean_difference": -0.357, "mean_absolute_difference_as_percent_of_the_mean_size": 25.1, "mean_absolute_difference_in_changes_between_members_as_percent_of_their_mean_size": 50.6}}}, {"quantity": "the reaction energy, in eV", "methods_and_checks": [{"for": ["H that leaves"], "about": "Plane-wave PAW DFT, with waves that fade out about a cutoff of 510 eV and end at 561, the one k-point (¼, ¼, ¼) and 0.01 eV of Gaussian smearing. A learned potential proposed each route, and r²SCAN and HSE06 each relaxed its ends and its elastic band, unless a member's note says otherwise. The other hybrids are single points on HSE06's path, and the other functionals on r²SCAN's. Each member has its own lowest route, so the partner atoms can differ, as well as what the series changes. A route has a start and an end. Each is this route's own local minimum, with the reactants or the products side by side, and their lowest form can lie well under it. Against 10 measured activation energies of H₂'s reaction with dangling bonds and of the H's loss, with zero-point terms, HSE06 was 0.35 eV off on average (16% of their size). That missed our marks, but beat predicting no change between like cases. The others' mean misses were: HISS 0.36 eV (17%), r²SCAN 0.39 eV (18%). At the Si and Ge of a channel, its barriers counted from H₂ in the gas were on average 0.33 eV too low (21%), and its energies to free an H atom 0.48 eV too high (18%). Some of the measured barriers count from H₂ dissolved in the oxide, which could move that first error by 0.1 eV (6%) either way. Those are all in Si, SiGe, SiC or SiO₂, and no other material's, passivant's or step's energy was checked."}, {"for": ["HF", "H₂", "H₂O"], "about": "Plane-wave PAW DFT, with waves that fade out about a cutoff of 510 eV and end at 561, the one k-point (¼, ¼, ¼) and 0.01 eV of Gaussian smearing. A learned potential proposed each route, and r²SCAN and HSE06 each relaxed its ends and its elastic band, unless a member's note says otherwise. The other hybrids are single points on HSE06's path, and the other functionals on r²SCAN's. Each member has its own lowest route, so the partner atoms can differ, as well as what the series changes. A route has a start and an end. Each is this route's own local minimum, with the reactants or the products side by side, and their lowest form can lie well under it. A site alone was relaxed once from the clean stack's structure, with no search for lower forms. Against 10 measured activation energies of H₂'s reaction with dangling bonds and of the H's loss, with zero-point terms, HSE06 was 0.35 eV off on average (16% of their size). That missed our marks, but beat predicting no change between like cases. The others' mean misses were: HISS 0.36 eV (17%), r²SCAN 0.39 eV (18%). At the Si and Ge of a channel, its barriers counted from H₂ in the gas were on average 0.33 eV too low (21%), and its energies to free an H atom 0.48 eV too high (18%). Some of the measured barriers count from H₂ dissolved in the oxide, which could move that first error by 0.1 eV (6%) either way. Those are all in Si, SiGe, SiC or SiO₂, and no other material's, passivant's or step's energy was checked."}], "members": [{"member": "H that leaves", "note": "The step is Ge–H–Ge → Ge–Ge + H on a nearby anion, in a cell of charge +1. In r²SCAN another route's end, with the products placed otherwise, lies 0.14 eV under this one's, so the barrier from there is that much higher.", "HSE06": -0.84, "HISS": -0.83, "r²SCAN": -0.76}, {"member": "HF", "note": "The step is Ge–Ge + HF → Ge–F + H–Ge. In r²SCAN the program warned that an end may lie above its minimum, which would make the barrier from it too low. In r²SCAN another route's end, with the products placed otherwise, lies 0.06 eV under this one's, so the barrier from there is that much higher.", "HSE06": 0.5, "HISS": 0.4, "r²SCAN": 0.46, "r²SCAN+rVV10": 0.48, "RPBE": 0.65}, {"member": "H₂", "note": "The step is Ge–Ge + H₂ → Ge–H + H–Ge. In HSE06 an atom over 5 Å away moves by over 0.4 Å between the ends, so the energies may include a change in the stack itself.", "HSE06": 0.43, "HISS": 0.35, "r²SCAN": 0.49, "r²SCAN+rVV10": 0.51, "RPBE": 0.61}, {"member": "H₂O", "note": "The step is Ge–Ge + H₂O → Ge–OH + H–Ge. In HSE06 and r²SCAN an atom over 5 Å away moves by over 0.4 Å between the ends, so the energies may include a change in the stack itself. In HSE06 the path passes a well of at least 0.45 eV, so it is more than one step, and only one of its tops was climbed. In r²SCAN another route's end, with the products placed otherwise, lies 0.08 eV under this one's, so the barrier from there is that much higher.", "HSE06": 0.72, "HISS": 0.78, "r²SCAN": 0.66, "r²SCAN+rVV10": 0.66, "RPBE": 0.64}], "agreement": {"margin": 0.05, "all methods": {"on_each_member's_sign": {"agree": 4, "disagree": 0}, "on_each_pair's_order": {"agree": 3, "disagree": 0, "too_close_to_tell": 3}}, "HISS against HSE06": {"on_each_member's_sign": {"agree": 4, "disagree": 0}, "on_each_pair's_order": {"agree": 5, "disagree": 0, "too_close_to_tell": 1}, "mean_difference": -0.0275, "mean_absolute_difference_as_percent_of_the_mean_size": 10.0, "mean_absolute_difference_in_changes_between_members_as_percent_of_their_mean_size": 12.0}, "r²SCAN against HSE06": {"on_each_member's_sign": {"agree": 4, "disagree": 0}, "on_each_pair's_order": {"agree": 5, "disagree": 0, "too_close_to_tell": 1}, "mean_difference": 0.01, "mean_absolute_difference_as_percent_of_the_mean_size": 9.6, "mean_absolute_difference_in_changes_between_members_as_percent_of_their_mean_size": 10.9}, "r²SCAN+rVV10 against HSE06": {"on_each_member's_sign": {"agree": 3, "disagree": 0}, "on_each_pair's_order": {"agree": 2, "disagree": 0, "too_close_to_tell": 1}, "mean_difference": 0.0, "mean_absolute_difference_as_percent_of_the_mean_size": 9.7, "mean_absolute_difference_in_changes_between_members_as_percent_of_their_mean_size": 48.3}, "RPBE against HSE06": {"on_each_member's_sign": {"agree": 3, "disagree": 0}, "on_each_pair's_order": {"agree": 0, "disagree": 0, "too_close_to_tell": 3}, "mean_difference": 0.0833, "mean_absolute_difference_as_percent_of_the_mean_size": 24.8, "mean_absolute_difference_in_changes_between_members_as_percent_of_their_mean_size": 89.7}}}, {"quantity": "the top's height over the separated reactants, with the site neutral, any molecule in the gas and any carrier at the band edge of Ge, in eV", "methods_and_checks": ["Plane-wave PAW DFT, with waves that fade out about a cutoff of 510 eV and end at 561, the one k-point (¼, ¼, ¼) and 0.01 eV of Gaussian smearing. A learned potential proposed each route, and r²SCAN and HSE06 each relaxed its ends and its elastic band, unless a member's note says otherwise. The other hybrids are single points on HSE06's path, and the other functionals on r²SCAN's. Each member has its own lowest route, so the partner atoms can differ, as well as what the series changes. A route has a start and an end. Each is this route's own local minimum, with the reactants or the products side by side, and their lowest form can lie well under it. A site alone was relaxed once from the clean stack's structure, with no search for lower forms. Against 10 measured activation energies of H₂'s reaction with dangling bonds and of the H's loss, with zero-point terms, HSE06 was 0.35 eV off on average (16% of their size). That missed our marks, but beat predicting no change between like cases. The others' mean misses were: HISS 0.36 eV (17%), r²SCAN 0.39 eV (18%). At the Si and Ge of a channel, its barriers counted from H₂ in the gas were on average 0.33 eV too low (21%), and its energies to free an H atom 0.48 eV too high (18%). Some of the measured barriers count from H₂ dissolved in the oxide, which could move that first error by 0.1 eV (6%) either way. Those are all in Si, SiGe, SiC or SiO₂, and no other material's, passivant's or step's energy was checked."], "members": [{"member": "HF", "note": "The step is Ge–Ge + HF → Ge–F + H–Ge. In r²SCAN the program warned that an end may lie above its minimum, which would make the barrier from it too low. In r²SCAN another route's end, with the products placed otherwise, lies 0.06 eV under this one's, so the barrier from there is that much higher.", "HSE06": 1.75, "HISS": 1.87, "r²SCAN": 1.42, "r²SCAN+rVV10": 1.26, "RPBE": 1.79}, {"member": "H₂", "note": "The step is Ge–Ge + H₂ → Ge–H + H–Ge. In HSE06 an atom over 5 Å away moves by over 0.4 Å between the ends, so the energies may include a change in the stack itself.", "HSE06": 2.52, "HISS": 2.74, "r²SCAN": 2.39, "r²SCAN+rVV10": 2.28, "RPBE": 2.46}, {"member": "H₂O", "note": "The step is Ge–Ge + H₂O → Ge–OH + H–Ge. In HSE06 and r²SCAN an atom over 5 Å away moves by over 0.4 Å between the ends, so the energies may include a change in the stack itself. In HSE06 the path passes a well of at least 0.45 eV, so it is more than one step, and only one of its tops was climbed. In r²SCAN another route's end, with the products placed otherwise, lies 0.08 eV under this one's, so the barrier from there is that much higher.", "HSE06": 1.61, "HISS": 1.75, "r²SCAN": 1.3, "r²SCAN+rVV10": 1.07, "RPBE": 1.93}], "agreement": {"margin": 0.05, "all methods": {"on_each_member's_sign": {"agree": 3, "disagree": 0}, "on_each_pair's_order": {"agree": 2, "disagree": 1}}, "HISS against HSE06": {"on_each_member's_sign": {"agree": 3, "disagree": 0}, "on_each_pair's_order": {"agree": 3, "disagree": 0}, "mean_difference": 0.16, "mean_absolute_difference_as_percent_of_the_mean_size": 8.2, "mean_absolute_difference_in_changes_between_members_as_percent_of_their_mean_size": 11.0}, "r²SCAN against HSE06": {"on_each_member's_sign": {"agree": 3, "disagree": 0}, "on_each_pair's_order": {"agree": 3, "disagree": 0}, "mean_difference": -0.257, "mean_absolute_difference_as_percent_of_the_mean_size": 13.1, "mean_absolute_difference_in_changes_between_members_as_percent_of_their_mean_size": 22.0}, "r²SCAN+rVV10 against HSE06": {"on_each_member's_sign": {"agree": 3, "disagree": 0}, "on_each_pair's_order": {"agree": 3, "disagree": 0}, "mean_difference": -0.423, "mean_absolute_difference_as_percent_of_the_mean_size": 21.6, "mean_absolute_difference_in_changes_between_members_as_percent_of_their_mean_size": 33.0}, "RPBE against HSE06": {"on_each_member's_sign": {"agree": 3, "disagree": 0}, "on_each_pair's_order": {"agree": 2, "disagree": 1}, "mean_difference": 0.1, "mean_absolute_difference_as_percent_of_the_mean_size": 7.1, "mean_absolute_difference_in_changes_between_members_as_percent_of_their_mean_size": 41.8}}}]}